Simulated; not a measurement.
{"property": "capture of carriers at a defect's level", "host": "germanium", "formula": "Ge", "space_group": "Fd-3m", "defect": "Cd on a site of Ge", "symbol": "Cd_Ge", "level": "(-1/-2)", "method": "Every value is calculated by DFT, and not measured, in a plane-wave PAW program. The cell has 216 sites, on the measured lattice (at 298 K, doi:10.1107/S0021889875010965). Each charge's start came from a search of many sites, shapes and spins in r²SCAN and HSE06. HSE06 relaxed those starts. To find two states that a downhill path joins, one charge's structure is then given the other charge and relaxed. There is no spin–orbit coupling, dispersion term, vibrational entropy or narrowing of the gap by vibrations.", "no_result_in_HSE06": "Cd_Ge(-1) has a carrier that is spread over the cell. When the lowest Cd_Ge(-2) was given a hole, a carrier stayed spread over the cell as it relaxed. No two localised states with their level in the gap were obtained. So it has no curves, which doesn't show that the real defect lacks this level.", "run_times": ["HSE06 relaxation and search for lower electronic states in the DFT code, 3 runs (216 atoms): 29 to 53 s each on one H200."]}